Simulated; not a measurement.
{"formula": "Sr4MnN4", "space_group": "P-1", "property": "Bader charges", "method": {"name": "r²SCAN, with Bader's analysis of the density", "program": "our DFT code", "known_error": "In our tests on over 100 crystals, our DFT code's and VASP's mean charges of an element differed by 0.01 e in the median, and by about 0.3 e at most, in perchlorates, where our DFT code's match a calculation with all the electrons."}, "notes": ["Sites are numbered by element in the order of the structure's list, and are given only where an element's atoms differ by 0.05 e or more.", "A Bader charge is not an oxidation state: in a salt it's usually smaller, and in an alloy it also counts how the atoms share the space.", "Our own script averages the atoms' charges, and gives any maximum of the density on a bond between two like atoms of a non-metal or metalloid to those atoms.", "The remaining notes are on the crystal's structure and ground state.", "r²SCAN can choose the wrong magnetic order, or give one to a crystal that really has none."], "caution": "The crystal's structure or ground state is in some doubt; see the notes after the results.", "structure": {"cell": {"a": 6.16, "b": 6.501, "c": 9.274, "alpha": 108.36, "beta": 100, "gamma": 93.36}, "sites": [["Sr", "2i", 0.2333, 0.4786, 0.3633], ["Sr", "2i", 0.268, 0.3365, 0.8735], ["Sr", "2i", 0.2617, 0.9675, 0.0871], ["Sr", "2i", 0.2406, 0.0662, 0.4834], ["Mn", "2i", 0.2879, 0.7222, 0.7305], ["N", "2i", 0.0702, 0.8902, 0.7778], ["N", "2i", 0.1853, 0.4414, 0.6299], ["N", "2i", 0.4663, 0.7172, 0.9018], ["N", "2i", 0.4567, 0.8251, 0.6216]], "relaxed_in": "r²SCAN", "starting_structure": "a calculated one from the Materials Project"}, "values": {"mean_charges_e": {"Sr": 1.33, "Mn": 1.53, "N": -1.65}, "charges_of_unlike_sites_e": {"Sr1": 1.38, "Sr2": 1.3, "Sr3": 1.3, "Sr4": 1.35, "N1": -1.66, "N2": -1.61, "N3": -1.62, "N4": -1.68}, "mean_basin_volumes_Å3": {"Sr": 20.7, "Mn": 8.6, "N": 18.6}, "electrons_outside_the_atoms_per_formula_unit": 0.27}, "ground_state": {"method": "r²SCAN", "program": "our DFT code", "energy_above_hull_meV_per_atom": 78, "magnetic_order": "antiferromagnetic"}, "notes_on_the_results": {"notes": ["The density has maxima away from the nuclei, whose 0.27 electrons per formula unit belong to no atom.", "The basins leave out 4% of the cell, where the density is under 0.001 electrons per bohr³ or belongs to no atom.", "The remaining notes are on the crystal's structure and ground state.", "The crystal's relaxation moved far from the starting structure.", "Another structure of this formula, one from the Materials Project in space group Pnma, lies 32 meV per atom below the crystal.", "Without a U, the gap in r²SCAN of a compound with moments on an open d shell can be several times too narrow."]}, "run_times": {"this_property": ["Our DFT code, r²SCAN single point with Bader charges (36 atoms, 60 k-points, spin-polarised): 1.7 min on 16 vCPUs (Intel Xeon)."]}}